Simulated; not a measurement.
{"film": "amorphous In–Zn oxide (In:Zn = 1:3)", "defect": "one F in place of an O", "series": "F atoms in place of O in amorphous In–Zn oxide (In:Zn = 1:3), from site to site", "method": "Plane-wave PAW DFT in our DFT code, at the one k-point (¼, ¼, ¼) and at the film's own fixed lattice. r²SCAN found the structures, with the middle of a smooth cutoff at 330 eV in the searches and then at 540 eV. HSE06, DD-PBE0 and HISS are single points at those structures, at 510 eV. DD-PBE0 has 1/ε∞ = 0.252 of exact exchange, by the film's calculated ε∞, and HISS is a double range-separated hybrid. An even number of electrons was relaxed without spin, and then tested for a lower magnetic state in r²SCAN, but not in the hybrids. \"HSE06, relaxed\" is no single point, but has each structure converged again in HSE06. At each charge DFT relaxed starting structures about the site. Where a first round of those gave a form of the wanted sort, with an even number of electrons, a learned potential proposed more. The lowest form of that sort was taken, which needn't be the lowest in the cell. Where hops were searched, it then settled, step by step, into any lower minimum that it reaches with its charge kept, either over less than 0.2 eV or, if that minimum is no hop away, by a way no higher than its lowest hop. The film wasn't annealed about it. At +1 it's the ion F⁻ at the chosen O's site, or within 2.5 Å of it. At −1, r²SCAN searched for a form that traps two further electrons on metals, of which one lies within 4.2 Å of that site or of the ion. Where there is none, or the level (+1/−1) lies over the conduction edge, it's a shallow donor as far as this search shows, and any such trap is at most metastable. Its starts had the ion at or beside its site, so that form and level are for an ion that has had no time to diffuse away. Parting into a neutral vacancy and a distant ion is often lower, and is estimated apart, where both were calculated. That adds the vacancy's formation energy to that of the added ion that is its cell's lowest in r²SCAN, with no interaction or barrier. Charge 0 wasn't searched, since all three traps of one electron that we tested gave it to the band in a larger cell. A formation energy has the Fermi level at the same method's conduction edge, counts F from ½F₂ and O from ½O₂ at rest, and has Kumagai and Oba's correction for a charge's images. A level (q/q′) is the Fermi level at which those charges' lowest forms tie. Unless they say otherwise, levels are counted from the same method's conduction edge in the perfect cell, with its atoms at rest, so a positive one is in the band. The valence edge is that cell's highest filled level, and a level under it means that the holes would rather be in the band. Two charges' forms may lie at different places, and what is calculated from both then includes the energy of that move. The edges are from a 2×2×2 mesh through Γ. Electrons that spread over more than a quarter of the atoms are the band's, and give no value. Atoms' charges and spins, lengths and harmonic wavenumbers are r²SCAN's, the last with all but the defect's own atoms held. A free energy adds the ideal gases, those atoms' modes and an O₂'s spin states, less the chosen O's three modes for each O of the film that those atoms include or replace, and no other change in the film's vibrations or edges. To see whether the glass itself had relaxed, each of r²SCAN's forms was undone and relaxed, which can miss a gain. A form one hop away wasn't, and may include one. It's the end of a hop that was recorded, and others may end lower. In, Ga and Zn count as bonded to O, F or N within 2.65, 2.35 and 2.5 Å, and to Cl within 0.35 more. Two anions are bonded within 2.1 Å, or 2.3 with Cl. A metal's count of O leaves out an added O₂. Its bond to O is broken or made if it passes that length by 0.15 Å on both sides. Coordinates are in Å from the middle of the defect's anions, or from the O that has most of a lone hole, as are a form's distances to the chosen site and to other forms. The film's change leaves out any atom that is added or taken out, with its bonds.", "film's_making": "The film is modelled by 7 cubic, periodic and stoichiometric cells of 153 atoms, with no surface and no hydrogen of their own. A learned potential cooled each from a melt, at 30 K/ps from 1,900 to 700 K, at no pressure. Most compositions were cooled more slowly, but those like this one then tend to crystallise. 3 more of this film's cells were dropped for beginning to crystallise. r²SCAN relaxed the cells to zero pressure, though a cube keeps a shear stress of about 1 GPa, and aged them: it put a vacancy (neutral, and +2) or a proton at each O, or a hydride beside each metal atom, relaxed, undid that and relaxed again, and kept any form that was over 0.04 eV lower with no O–O or metal–metal bond. A wider search can still find lower ones. A sputtered or ALD film isn't made so, and its structure may differ.", "known_errors": "At 30 sites of ten such defects in three compositions, r²SCAN's search was repeated with up to twice the starts and other random shakes. Of their 55 forms, 51 kept their energy within 0.05 eV. The other four differed by 0.3 to 0.5 eV (20 to 35% of r²SCAN's mean gap), two each way, so a search can miss a lower form. The two that fell were among the five traps beside F or Cl, so the level (+1/−1) may well be too high, there by 0.15 eV. In cells four times as large, relaxed again in r²SCAN at the lower cutoff and with no new search, 55 formation energies moved by 0.13 eV, and 39 levels by 0.12 (root mean squares; both about 9% of that gap). Those of charged added O, of two holes and of two trapped electrons moved by up to 0.5. At the same structures, 16 r²SCAN levels differed in VASP by 0.04 eV, and 47 formation energies by 0.08 (root mean squares; 3 and 6% of that gap). From each method's conduction edge, 27 two-electron levels of added O, and of N, F or Cl in an O's place, lay on average 0.60 eV higher in r²SCAN than in the RPA with G₀W₀'s edge, and 0.42 higher in HSE06 (20 and 14% of G₀W₀'s gap). DD-PBE0's and HISS's differed from the RPA's by 2 and 4% of it (root mean squares).", "lab_check": "No energy or level of this defect in an amorphous film was compared with a measurement, so those and their trends with composition are unchecked. In crystals, the enthalpies of making ZnF₂ and GaF₃ from their metals' oxides and F₂, with O₂ given off, were compared with measured ones, at 298 K and with r²SCAN's harmonic modes. HSE06's were 2.5% off (0.05 eV for each F; a root mean square), within our bar of 0.2 eV, r²SCAN's and DD-PBE0's 3%, and HISS's 6%. In crystalline In₂O₃ and ZnO, r²SCAN's search found no form that traps further electrons. That agrees with measured films of In₂O₃ and (Mg,Zn)O, in which F is a shallow donor, though most of their F gives no carrier. HSE06's gap of amorphous InGaZnO₄ is 21% under measured ones, and DD-PBE0's and HISS's are 8 to 9% over.", "cell": {"atoms": "In18 Zn54 O81", "side_Å": 12.42, "film's_density_g/cm³": 6.03}, "site": "cell 7, site 131 (InZn3), an O that was chosen at random, apart from its cell's others", "that_O_in_the_perfect_film": {"its_metals_(and_how_many_O_each_has)": "Zn at 1.98 Å (4 O), Zn at 2.03 Å (5 O), Zn at 2.04 Å (4 O), In at 2.06 Å (5 O)", "Bader_charge_e": -1.28, "electron's_potential_energy_over_the_mean_at_O_eV": 0.02, "atoms_within_3.5_Å_of_it_xyz": "O 0.00 0.00 0.00; Zn -0.93 1.66 0.57; Zn 0.70 -0.17 -1.89; Zn 1.88 0.29 0.74; In -1.01 -1.70 0.56; O 2.16 1.06 -1.02; O 0.10 -1.83 2.29; O 0.56 2.95 0.51; O -0.17 -2.00 -2.43; O -2.72 -1.42 -0.74; O -1.73 1.32 2.31; O -2.21 2.10 -0.90; O 0.04 1.49 -2.92; O 2.88 -1.37 1.04; In 1.14 2.82 -1.49"}, "cell's_gap_eV": {"r²SCAN": 0.84, "HSE06": 1.93, "DD-PBE0": 2.64, "HISS": 2.81, "HSE06, relaxed": 1.99}, "calculated_static_permittivity_in_the_correction": 13.3, "charges": [{"charge": "+1", "starting_structures": "43", "it_is": "a fluoride ion", "its_anions": [{"atom": "F", "its_metals_(and_how_many_O_each_has)": "Zn at 2.09 Å (3 O), In at 2.10 Å (4 O), Zn at 2.16 Å (4 O)", "Bader_charge_e": -0.79}], "from_the_chosen_site_Å": 0.79, "film's_change": {"furthest_move": "O by 1.07 Å", "move_over_0.5_Å": "3 O and 1 Zn", "bonds_broken": "1 In–O and 2 Zn–O", "bonds_made": "1 In–O and 3 Zn–O"}, "atoms_within_3.5_Å_xyz": "F 0.00 0.00 0.00; Zn -0.43 1.78 1.01; In -0.35 -1.80 1.02; Zn 1.38 -0.42 -1.60; O -1.53 2.06 -0.58; O 2.52 0.66 -0.43; O -2.13 -1.62 -0.23; O 1.12 -1.11 2.30; Zn -2.68 0.36 -0.90; Zn 2.51 0.00 1.37; O 0.78 1.25 -2.57; O 0.49 -2.18 -1.98; O -1.09 1.18 2.72; O 1.24 2.78 0.92; In 1.72 2.55 -1.10; Zn -1.47 -2.11 -2.05; O -2.12 -0.36 -2.73", "its_own_atoms'_wavenumbers_cm⁻¹": [412, 285, 219], "formation_energy_eV": {"r²SCAN": -1.71, "HSE06": -1.55, "DD-PBE0": -1.24, "HISS": -1.35, "HSE06, relaxed": -1.51}, "of_which_the_images'_correction_in_r²SCAN_eV": 0.08, "to_add_for_a_free_energy_eV": {"against": "1 bar of F₂ and 0.2 bar of O₂", "100 °C": -0.06}}, {"charge": "−1", "starting_structures": "31, of which 31 shared their charge with a band, or had no bond to hold it", "no_form": "r²SCAN found none here, and the hybrids weren't tried."}], "levels_from_the_conduction_edge_eV": "None was found: in r²SCAN no form kept further electrons at the defect, so there it's probably a shallow donor.", "formation_energy_of_this_site's_bare_vacancy,_before_any_settling_elsewhere,_by_charge_eV": {"+2": {"r²SCAN": 2.19, "HSE06": 2.4, "DD-PBE0": 3.03, "HISS": 3.36, "HSE06, relaxed": 2.45}, "0": {"r²SCAN": 3.24, "HSE06": 3.04, "DD-PBE0": 3.07, "HISS": 3.43, "HSE06, relaxed": 3.04}}, "energy_of_filling_it_from_½F₂,_with_electrons_at_the_conduction_edge_eV": {"from charge 0 to +1": {"r²SCAN": -4.94, "HSE06": -4.59, "DD-PBE0": -4.31, "HISS": -4.78, "HSE06, relaxed": -4.55}, "from charge +2 to +1": {"r²SCAN": -3.9, "HSE06": -3.95, "DD-PBE0": -4.28, "HISS": -4.71, "HSE06, relaxed": -3.96}}, "if_it_parts_into_that_vacancy_and_a_distant_ion": {"added_ions_compared_in_this_cell": 2, "formation_energy_of_the_lowest_at_−1_eV": {"r²SCAN": -2.8, "HSE06": -2.84, "DD-PBE0": -3.16, "HISS": -3.54, "HSE06, relaxed": -2.86}, "its_sum_with_the_neutral_vacancy's_eV": {"r²SCAN": 0.43, "HSE06": 0.21, "DD-PBE0": -0.09, "HISS": -0.11, "HSE06, relaxed": 0.18}, "level_(+1/−1)_with_that_sum,_from_the_conduction_edge_eV": {"r²SCAN": 1.07, "HSE06": 0.88, "DD-PBE0": 0.58, "HISS": 0.62, "HSE06, relaxed": 0.85}, "note": "The bare vacancy is shallow in r²SCAN, so the band may take its electrons."}, "note_on_the_runs": "A run of rough relaxations has up to four, with the time of all and the steps of the longest.", "run_times": ["rough r²SCAN relaxations of a search, in our DFT code, 29 runs (153 atoms): 87 to 1,154 s each on 4 vCPUs (AMD EPYC, Intel Xeon).", "relaxations with a learned potential, and not DFT (153 atoms): 5 s on one shared H100.", "r²SCAN relaxation and single point, in our DFT code, 2 runs (153 atoms): 150 to 180 s each on 8 vCPUs (AMD EPYC).", "single points in HSE06, DD-PBE0, HISS, with the search for lower states, in our DFT code (153 atoms): 45 s on one H100.", "HSE06 relaxation and single point, in our DFT code (153 atoms): 33 s on one H100.", "r²SCAN force constants by finite differences, in our DFT code, 2 runs (153 atoms): 142 to 171 s each on 8 vCPUs (AMD EPYC).", "the molecule F₂ in each method, with its modes, in our DFT code (2 atoms): 129 s on 8 vCPUs (AMD EPYC).", "the molecule O₂ in each method, in our DFT code (2 atoms): 72 s on one H200.", "rough r²SCAN relaxations of a search, in our DFT code (153 atoms): 7 s on one H200.", "r²SCAN relaxation and single point, in our DFT code (153 atoms): 12 s on one H200.", "single points in HSE06, DD-PBE0, HISS, with the search for lower states, in our DFT code (153 atoms): 45 s on one H200.", "HSE06 relaxation and single point, in our DFT code (153 atoms): 32 s on one H200.", "single points in r²SCAN, HSE06, DD-PBE0, HISS, with the search for lower states, in our DFT code (153 atoms): 113 s on one H200.", "single points in HSE06, with the search for lower states, in our DFT code (153 atoms): 38 s on one H200."]}